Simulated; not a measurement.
{"formula": "Nb2Rh3In", "space_group": "P4/mmm", "property": "Bader charges", "method": {"name": "r²SCAN, with Bader's analysis of the density", "program": "our DFT code", "known_error": "In our tests on over 100 crystals, our DFT code's and VASP's mean charges of an element differed by 0.01 e in the median, and by about 0.3 e at most, in perchlorates, where our DFT code's match a calculation with all the electrons."}, "notes": ["Sites are numbered by element in the order of the structure's list, and are given only where an element's atoms differ by 0.05 e or more.", "A Bader charge is not an oxidation state: in a salt it's usually smaller, and in an alloy it also counts how the atoms share the space.", "Our own script averages the atoms' charges, and gives any maximum of the density on a bond between two like atoms of a non-metal or metalloid to those atoms.", "Electrons between the atoms, as in an electride, count as an atom's unless the density has a maximum there."], "values": {"mean_charges_e": {"Nb": 1.13, "Rh": -0.93, "In": 0.54}, "charges_of_unlike_sites_e": {"Rh1": -1.08, "Rh2": -0.86}, "mean_basin_volumes_Å3": {"Nb": 13.5, "Rh": 17.8, "In": 15.1}}, "structure": {"cell": {"a": 2.919, "c": 11.223}, "sites": [["Nb", "2g", 0, 0, 0.1677], ["Rh", "1c", 0.5, 0.5, 0], ["Rh", "2h", 0.5, 0.5, 0.3299], ["In", "1b", 0, 0, 0.5]], "relaxed_in": "r²SCAN", "starting_structure": "a calculated one from the Alexandria database"}, "ground_state": {"method": "r²SCAN", "program": "our DFT code", "energy_above_hull_meV_per_atom": 31, "magnetic_order": "none"}, "run_times": {"this_property": ["Our DFT code, r²SCAN single point with Bader charges (6 atoms, 864 k-points): 15 s on 4 vCPUs (AMD EPYC)."]}}